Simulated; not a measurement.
{"formula": "Cs2LaUSe4", "space_group": "P2/m", "property": "magnetic ordering temperature, exchange couplings and magnons", "method": {"name": "r²SCAN linear response, with a classical Monte Carlo", "program": "The DFT code and UppASD 6.0.2", "known_error": "Our tests had too few crystals with such spins to give its error."}, "notes": ["These values belong to the calculated collinear order, which may well not be the real one, and another order would have others.", "The spins are turned slightly, with all the electrons free to relax, and the energy is mapped on E = −Σ J e·e over pairs of unit vectors, so a positive J favours parallel spins.", "The response is on a k-mesh of 320 points, with 92 empty bands and a smearing of 0.1 eV.", "The Curie–Weiss temperature is much rougher than an ordering temperature, and can have the wrong sign where couplings compete.", "With the same couplings, quantum spins S would have mean-field and Curie–Weiss temperatures (S + 1)/S times as large as these classical ones.", "The remaining notes are on the crystal's structure and ground state.", "A partly filled 5f shell has several states in r²SCAN, and a calculation can end in one that is up to 0.1 eV per atom above the lowest, with another gap and another ranking of the magnetic orders.", "The ground state's moments on uranium are the spins alone, without the orbital moments that spin–orbit coupling brings. The real moments on uranium, and their order, may be quite different, or they may vanish.", "r²SCAN puts the filled 5f levels of uranium too high and the empty ones too low, so the real gap may be much wider than r²SCAN's.", "r²SCAN+rVV10 can choose the wrong magnetic order, or give one to a crystal that really has none."], "caution": "Some of these results are doubtful; see the notes after them.", "values": {"curie_temperature_K": null}, "structure": {"cell": {"a": 7.63, "b": 4.402, "c": 8.701, "beta": 106.97}, "sites": [["Cs", "1a", 0, 0, 0], ["Cs", "1e", 0.5, 0.5, 0], ["La", "1f", 0, 0.5, 0.5], ["U", "1g", 0.5, 0, 0.5], ["Se", "2m", 0.2362, 0, 0.6926], ["Se", "2n", 0.2739, 0.5, 0.3087]], "relaxed_in": "r²SCAN+rVV10", "starting_structure": "a calculated one from the Alexandria database"}, "ground_state": {"method": "r²SCAN+rVV10", "program": "dft", "energy_above_hull_meV_per_atom": 2, "magnetic_order": "ferromagnetic", "kind_of_order_is_decided_in_this_method": false}, "notes_on_the_results": {"notes": ["Because of the f moments of U, none of the figures below is given as a value.", "In this calculation it has a gap of only 0.06 eV. That is judged on a k-mesh, between whose points so narrow a gap may close. Its spins are U 3.00 μB, with what they induce around them. Spin–orbit coupling is left out, and the functional describes the f moments of U badly, so what follows may be far from the truth.", "The chief couplings in meV, each with the first atom's number of such neighbours: U–U +5.84 (2 at 4.40 Å), −0.39 (2 at 7.63 Å), +0.44 (2 at 8.81 Å), +0.13 (4 at 8.81 Å).", "All of one atom's couplings add up to: U +12.2 meV. The model fades them out between 7 and 14 Å, and each sum is of the faded ones, though the chief couplings are given whole.", "Cooled in UppASD, the model ends in another collinear order, 0.29 meV per spin below this order. That gain is 4.5% of the cooled state's energy. In that state the U–U pairs at 7.63 Å that are parallel in this order have a mean cosine of −1.00, and the U–U pairs at 8.81 Å that are parallel in this order have a mean cosine of −0.33.", "In a classical Monte Carlo (UppASD) the cooled state orders at 9.7 K, against 49 K in mean field. That state isn't the collinear order that was calculated. In one direction its order has next to no stiffness, since its layers or chains are hardly coupled or since couplings cancel, and a lone layer or chain of such spins never quite orders. So the Monte Carlo's figure is only an estimate: the temperature at which the order spreads across the finite sample that was simulated, or across one of its layers. Whether and where the real crystal orders would depend on its anisotropy and on quantum fluctuations, which are left out. The Curie–Weiss temperature is +47 K for these classical spins.", "In our tests this response put near neighbours' couplings up to about 4 meV too far in favour of the order that it started from. With couplings as weak as these, that can decide whether the order is stable, and raise its temperature and its magnons' energies and speeds.", "The remaining notes are on the crystal's structure and ground state.", "The magnetic order is undecided, since the states that were compared may fill their orbitals differently."]}, "run_times": {"this_property": ["r²SCAN single point (8 atoms, 48 k-points, spin-polarised, light settings): 58 s on 4 vCPUs (Intel Xeon).", "r²SCAN single point with exchange couplings (8 atoms, 320 k-points, spin-polarised): 8.7 min on 32 vCPUs (Intel Xeon).", "UppASD, classical Heisenberg Monte Carlo temperature scan with the model's ground state (1 spin and 21 couplings per cell, supercells of some thousands of spins): 26 s on 16 vCPUs (AMD EPYC).", "Together these used 4.8 vCPU-hours."]}}